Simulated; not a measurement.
{"formula": "Sb2O3", "space_group": "Pccn", "property": "doping limits", "method": {"name": "r²SCAN supercells of the charged native defects, at one k-point, corrected for their size, and set against HSE06's band edges", "program": "VASP 6.6.1, with our DFT code for the band edges and the permittivity, and pydefect 0.10.1 for the correction", "known_error": "Where two crystals' limits differed by 0.75 eV or more, the one with the lower value had reached the higher measured carrier density in 26 of 26 p-type pairs, mostly against three oxides, and 36 of 47 n-type ones, and in wide gaps the limits can be too hopeful by 0.7 eV or more."}, "notes": ["A limit is the Fermi level at which the first of these native defects costs nothing, and says nothing of whether a dopant dissolves or is shallow.", "The remaining notes are on the crystal's structure and ground state.", "The gap in r²SCAN is typically 20 to 30% too narrow, by our tests."], "caution": "Some of these results are doubtful; see the notes after them.", "values": {"host_band_gap_eV": 3.19, "p_type_limit_above_valence_band_eV": 1.24, "n_type_limit_below_conduction_band_eV": 0.93, "growth_for_these_limits": "the best for each doping"}, "structure": {"cell": {"a": 5.029, "b": 12.519, "c": 5.438}, "sites": [["Sb", "8e", 0.0465, 0.1274, 0.1786], ["O", "4c", 0.25, 0.25, 0.5247], ["O", "8e", 0.152, 0.0592, 0.8567]], "relaxed_in": "r²SCAN", "starting_structure": "a measured one from the Crystallography Open Database"}, "ground_state": {"method": "r²SCAN", "program": "our DFT code", "energy_above_hull_meV_per_atom": 0, "magnetic_order": "none"}, "notes_on_the_results": {"notes": ["The limits are from vacancies of Sb and O; interstitial Sb and O; the antisites O on Sb and Sb on O. Net charges are in brackets, with any spin. With its electrons paired, each is taken at its usual charges, or, if it has none, at growing charges of both signs, up to one that is too great for it, and beyond 4 only as far as its ions' full charges lead. Unpaired electrons are tried where one of those states has a level for them. A listed state needn't be the defect's stable one anywhere in the gap, and at a high charge may include carriers that the host traps beside it. The supercell has 80 atoms, and its images lie 10.9 Å apart. There, at one mean-value k-point, away from Γ, VASP relaxed 55 defect structures with PBEsol, and then, with r²SCAN, each defect's best at each charge that it held. A relaxation stops, often at its first step in the second functional, once it is predicted to gain under 4 meV more in the first or 8 meV in the second, and that gain is counted. One that runs out of steps may have up to 50 meV left. The size correction (after Kumagai and Oba) uses a static permittivity taken as 13 to over 200 by axis. In our DFT code's perturbation theory with r²SCAN a polar vibration is too near zero in frequency to fix the permittivity, and that vibration is taken as real and very soft.", "Aligned by the mean electrostatic potential, HSE06's valence-band top lies 0.38 eV below r²SCAN's, and its conduction-band bottom 0.20 eV above r²SCAN's, whose gap is 2.61 eV with the supercell's settings. These values leave out spin–orbit coupling, which hardly changes the ground state's gap. The chemical potentials are bounded by the crystal's competing phases, calculated in our DFT code with r²SCAN at 0 K, and by O₂ at 1000 K and 1 bar, with free energies from CODATA and the NIST-JANAF tables. Any lower form of its own formula is ignored.", "p-type limit: 1.24 eV, counted from the valence-band top into the gap. With the Fermi level there, the O vacancy (2+) costs nothing. This is in the growth that favours p-type doping most, with chemical potentials, counted from the elements at 0 K, of −0.55 eV for Sb and −1.97 eV for O, in equilibrium with solid SbO₂ from the Materials Project.", "In that growth, with the Fermi level at the valence-band top, the formation energies, in the order in which the donors would pin it, are −2.47 eV for the O vacancy (2+), −4.06 eV for Sb on O (5+), −3.48 eV for interstitial Sb (5+), −1.94 eV for interstitial Sb (3+), −2.43 eV for interstitial Sb (4+, spin 1/2), −2.40 eV for Sb on O (4+, spin 1/2), −1.36 eV for Sb on O (3+), 0.71 eV for interstitial Sb (2+, spin 1/2), 0.86 eV for Sb on O (2+, spin 1/2), 6.21 eV for O on Sb (3+), 2.22 eV for Sb on O (+), 5.71 eV for O on Sb (2+, spin 1/2) and 6.26 eV for O on Sb (+). Where a defect costs more at a greater charge, by these energies it never takes that charge with the Fermi level in the gap. For a lower form of O on Sb (+) there is only a rough estimate from PBEsol, by which it would pin the Fermi level later. Around the O vacancy (2+), its 2 nearest Sb (at first 2.03 Å away) move about 0.45 Å outwards.", "n-type limit: 0.93 eV, counted from the conduction-band bottom into the gap. With the Fermi level there, O on Sb (5−) and the Sb vacancy (3−) cost nothing. This is in the growth that favours n-type doping most, with chemical potentials, counted from the elements at 0 K, of 0.00 eV for Sb and −2.34 eV for O, in equilibrium with elemental Sb.", "In that growth, with the Fermi level at the conduction-band bottom, the formation energies, in the order in which the acceptors would pin it, are −4.66 eV for O on Sb (5−), −2.78 eV for the Sb vacancy (3−), −1.66 eV for interstitial O (2−), −2.11 eV for O on Sb (4−, spin 1/2), −0.15 eV for Sb on O (3−), 0.67 eV for O on Sb (3−), 0.24 eV for interstitial O (−, spin 1/2), 0.96 eV for Sb on O (2−, spin 1/2), 1.56 eV for Sb on O (−), 3.20 eV for O on Sb (2−, spin 1/2) and 6.16 eV for O on Sb (−). For a lower form of O on Sb (3−) there is only a rough estimate from PBEsol, by which it would pin the Fermi level later. O on Sb (5−) has 2 Sb at 1.99 to 2.03 Å, where Sb had 3 O at 1.99 to 2.03 Å (of which 3 O are now 3.57 to 4.73 Å away), and lies 2.6 Å off the site.", "HSE06 often falls short in a gap this wide. DD-RSH-CAM, a hybrid whose exact exchange follows the crystal's screening in r²SCAN, puts the band edges 3.9 eV apart, by our DFT code and without spin–orbit coupling. In oxides that is often 0.5 eV or more too wide. With its edges in place of HSE06's, the same defects would give a p-type limit of 1.65 eV and an n-type limit of 1.17 eV. In our tests on four oxides and nitrides, published n-type limits lay within about 0.2 eV of DD-RSH-CAM's, and three p-type ones between the two hybrids'.", "A hole or an electron in a wide orbital that is made of a band's own states is taken to move with that band's edge from r²SCAN to HSE06. The formation energies above include that change, which is 0.75 eV for O on Sb (3+).", "Another form of this crystal is 2 meV per atom lower, so this one may be unstable to a distortion that this supercell can't hold.", "The remaining notes are on the crystal's structure and ground state.", "The crystal's relaxation moved far from the starting structure."]}, "run_times": {"this_property": ["Our DFT code, r²SCAN single point, 2 runs (20 atoms): 8 s (36 k-points) and 15 s (120 k-points) on 4 vCPUs (AMD EPYC).", "Our DFT code, HSE06 single point (20 atoms, 36 k-points): 53 s on 16 vCPUs (AMD EPYC).", "Our DFT code, r²SCAN single point with band energies (20 atoms, 64 k-points, bands at 4 k-points): 12 s on 4 vCPUs (AMD EPYC).", "Our DFT code, r²SCAN DFPT Γ-point phonons, permittivity and Born charges with their ground state (20 atoms, 48 k-points, further k-points of its own for the field's response): 69 s on 16 vCPUs (AMD EPYC).", "Our DFT code, r²SCAN DFPT Γ-point phonons with their ground state (20 atoms, 160 k-points): 1.7 min on 16 vCPUs (AMD EPYC).", "pydefect, finite-size charge corrections, 79 runs: 3 to 8 s each on 4 vCPUs, summing to 5.5 min.", "Our DFT code, r²SCAN DFPT permittivity and Born charges with their ground state (20 atoms, 48 k-points, further k-points of its own for the field's response): 30 s on 16 vCPUs (AMD EPYC).", "Our DFT code, RPA@r²SCAN dielectric matrix at one q-point with its ground state (20 atoms, 4 k-points, 1,428 empty bands, 150 eV screening cutoff): 57 s on 16 vCPUs (AMD EPYC).", "Our DFT code, DD-RSH-CAM single point (20 atoms, 36 k-points): 2.2 min on 16 vCPUs (AMD EPYC).", "Its runs, timed or not, include those on the perfect crystal, and any on an element, but not those behind its hull of competing phases."]}}